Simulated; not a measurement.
{"formula": "Ni3Rh3Pt2", "space_group": "Pmmm", "property": "plasma frequency and Fermi velocity", "method": {"name": "r²SCAN", "program": "The DFT code and BoltzTraP2 26.3.1", "known_error": "In our tests on 28 metals, its plasma frequencies missed the measured ones by 13% in the median and were mostly too high, most of all in the magnets Fe and FeSn, at 1.7 and 2.6 times the measured."}, "notes": ["BoltzTraP2 interpolated the bands from 5832 irreducible k-points. The sums over the Fermi surface are at 300 K, without spin–orbit coupling. The plasma frequency is Drude's, unscreened. All electrons are taken to have one mean free path λ, which isn't calculated. Correlations that make electrons heavier are left out.", "These are the figures of the magnetic order that is given, and can change much with that order.", "The remaining notes are on the crystal's structure and ground state.", "The magnetic orders were compared without spin–orbit coupling, which is strong on Rh, and can change which is lowest.", "r²SCAN can give a metal moments that are too large, or that the real one lacks, and can choose the wrong order."], "structure": {"cell": {"a": 3.689, "b": 3.761, "c": 7.602}, "sites": [["Ni", "1a", 0, 0, 0], ["Ni", "2r", 0, 0.5, 0.2487], ["Rh", "1c", 0, 0, 0.5], ["Rh", "1f", 0.5, 0.5, 0], ["Rh", "1h", 0.5, 0.5, 0.5], ["Pt", "2s", 0.5, 0, 0.2432]], "relaxed_in": "r²SCAN", "starting_structure": "a calculated one from the Alexandria database"}, "values": {"plasma_frequency_eV": 5.76, "rms_fermi_velocity_1e5_m_per_s": 4.02, "resistivity_times_mean_free_path_1e-16_ohm_m2": 6.67, "lowest_plasma_frequency_eV": 5.59, "highest_plasma_frequency_eV": 5.88, "resistivity_times_mean_free_path_along_best_axis_1e-16_ohm_m2": 6.41, "resistivity_times_mean_free_path_along_worst_axis_1e-16_ohm_m2": 7.25, "spin_polarisation_of_current_percent": -3}, "ground_state": {"method": "r²SCAN", "program": "dft", "energy_above_hull_meV_per_atom": 35, "magnetic_order": "ferromagnetic"}, "notes_on_the_results": {"notes": ["The plasma frequency is 5.88 eV along b, 5.79 along a and 5.59 along c, with a root mean square of 5.76.", "The resistivity times λ is 6.41 × 10⁻¹⁶ Ω m² along b, 6.42 along a and 7.25 along c, with a harmonic mean of 6.67.", "The mean plasma frequency is 4.00 eV for the majority spin and 4.14 eV for the minority spin, which add in squares. In these sums the two spins have 0.37 and 0.66 states per eV and atom, with root-mean-square velocities of 4.66 and 3.61 × 10⁵ m/s. With one relaxation time, the current's spin polarisation is 3%, in favour of the minority spin."]}, "run_times": {"this_property": ["r²SCAN single point with band energies, 26 runs (8 atoms, 880 k-points, spin-polarised): from 19 s (bands at 125 k-points) to 39 s (bands at 320 k-points) on 16 vCPUs (AMD EPYC), summing to 12 min.", "BoltzTraP2, band interpolation and Boltzmann transport, 4 runs (8 atoms, 21 bands): from 19 s (125 irreducible k-points) to 46 s (2,119 irreducible k-points) on 4 vCPUs (AMD EPYC), summing to 1.9 min.", "BoltzTraP2, band interpolation and Boltzmann transport (8 atoms, 21 bands, 5,832 irreducible k-points): 2.2 min on 32 vCPUs (AMD EPYC).", "Together these used 4.4 vCPU-hours."]}}